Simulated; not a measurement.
{"material": "amorphous SiO₂/largely crystalline HfO₂ with an oxide layer of Pr, at 10.9×10¹⁴ cations/cm²", "family": "thinner and thicker dipole layers between amorphous silica and largely crystalline hafnia", "design": {"dopant": "Pr", "codopant": null, "share": 50, "cations": 12}, "added_cations_1e14_per_cm2": {"Pr": 10.88}, "method": "Learned potentials made this structure. NEP89 quenched the two films, and PET-MAD relaxed them, and then, with every mass set to 25 u, melted the middle of the stack at 5000 K, held it at 3200 K for 4.5 ps, cooled it to 1400 K in 9 ps and then to 100 K, and relaxed it. r²SCAN in our DFT code at 500 eV (PAW, Γ point, dipole correction) then relaxed it for up to 12 steps, towards 0.12 eV/Å. Atoms tagged 0 stayed where the potentials put them, and those tagged 2 moved as one body. The undoped stacks' and crystalline oxides' values were calculated beforehand in our DFT code, with the same PAW files. A threshold shift is the vacuum step of a blank, which is the same stack with a layer of HfO₂, less this stack's. The learned potential is poor for open 4f shells, so it melted La in place of Pr, and only the DFT relaxation tells the two apart. There Pr is trivalent, with its 4f electrons held in the core, so their levels are left out of the gap. The blank's layer has as many cations as this one. What HSE06 adds to the blank is taken from a blank with eight. No cell was tested for whether bonds still join the silica to the hafnia.", "check_against_measurements": "At this dose the method failed its check. With La, Al and Y, mean shifts from the blank were 0.37 V off, where predicting no shift gives 0.29, though the three came out in the measured order. From the stack with no layer, which wasn't the check's zero, they were 0.20 V off. The measured values were interpolated or scaled from other doses, and the other elements and quantities are unchecked at this one. No measured shift was compared for Pr.", "limits": "There is no silicon channel, gate metal or fixed charge, and the layer was put at the interface by hand. The potentials have no explicit long-range electrostatics. PET-MAD's energies favour large dipoles more than r²SCAN's do, so it probably exaggerates differences between layers. The slab's free faces can set its gap. The melt's height is fixed by an assumed volume for each oxide, which the added thickness mostly repeats.", "note": "This is one small glass. Its step scatters from glass to glass by 0.6 to 1.2 V, depending on the layer, so only the mean of many is a prediction. A state's shares are as our DFT code divides it among the atoms, and another division would give other shares.", "caution": "Some of these results are doubtful; see the notes after them.", "zero_of_the_shifts": "The blank only adds HfO₂ to HfO₂, which should shift nothing, yet its vacuum step lies 0.41 ± 0.05 V from that of the stack with no layer, for an unknown cause. So the zero of these shifts is unsure by about that much, and those from the blank were mostly more negative than the measured ones.", "threshold_shift_of_all_cells_V": {"mean": -0.858, "standard_error": 0.08, "cells": 127, "mean_from_the_stack_with_no_layer": -0.445}, "r2SCAN": {"vacuum_step_hafnia_less_silica_eV": -0.312, "slab_gap_eV": 4.061, "highest_filled_state_shares": {"O": 0.94, "Si": 0.0, "Hf": 0.02, "Pr": 0.04}, "lowest_empty_state_shares": {"O": 0.67, "Si": 0.11, "Hf": 0.11, "Pr": 0.11}, "threshold_shift_V": -1.141, "largest_force_left_eV_per_angstrom": 0.095, "dopants": {"Pr": {"effective_coordination_number": 5.68, "oxygen_bond_angstrom": 2.412, "share_of_its_oxygens_on_Si": 0.4, "share_of_its_oxygens_on_Hf": 0.5}}, "Si_O_Si_bridges": 42, "oxygens_on_one_Si": 12, "O_O_bonds": 0}, "structure_from_the_learned_potentials": {"cell_angstrom": [10.5, 10.5, 31.0], "elements": "O Si O Si O O Si Si O Si O Si O O O O Si O O O O Si Si O O O Si O O O O O Si O O O O Si O O O O Si O O Si Si Si O O O Si O O Si O O O O O O Si Si O O O O O Si Si Si Si O O O O O Hf O Hf O Hf O O O O Hf O O O Hf O O O Hf Hf O O O O O Hf O O O Hf O O O O O Hf Hf Hf Hf Hf Hf O O Hf O O O O Hf Hf O Hf O O Hf O Hf O O O O Hf Hf Hf O O O O Pr O O Pr Pr O O O Pr Pr O Pr O Pr Pr O Pr O O O O O Pr O Pr O Pr O O O", "tags": "110001111000001110101000011001101010100010010100000011001001111111111100121211121111221212211211111221221222122112122122212212122222111122121211111111111111111111111111111111", "positions_angstrom": [[1.983, 8.428, 10.967], [5.224, 5.531, 12.475], [5.775, 4.204, 5.608], [0.482, 7.724, 6.251], [7.397, 4.171, 7.618], [4.038, 4.464, 12.263], [6.826, 1.224, 10.666], [1.162, 8.411, 12.395], [6.858, 2.509, 9.675], [7.151, 4.893, 6.171], [1.87, 5.605, 8.487], [2.647, 4.184, 8.497], [4.549, 8.046, 6.509], [10.038, 4.964, 7.483], [2.956, 3.672, 9.962], [5.875, 5.945, 11.015], [5.727, 7.1, 9.922], [0.224, 9.252, 5.707], [3.893, 0.257, 13.293], [6.677, 8.81, 7.622], [4.676, 4.372, 19.637], [1.114, 0.074, 6.16], [10.056, 5.0, 5.852], [2.691, 8.866, 8.412], [0.391, 0.531, 7.528], [9.691, 3.377, 10.693], [2.825, 3.703, 11.544], [0.072, 7.45, 7.827], [1.223, 1.496, 5.378], [10.312, 5.796, 10.058], [4.536, 8.137, 10.203], [8.544, 4.627, 5.347], [3.139, 8.985, 9.994], [0.797, 4.043, 5.371], [2.932, 2.155, 11.991], [3.434, 2.932, 5.663], [6.9, 10.323, 9.836], [5.918, 7.465, 7.14], [4.088, 4.281, 7.762], [10.306, 6.548, 5.369], [9.273, 8.948, 16.102], [8.363, 1.619, 7.713], [0.286, 5.98, 8.507], [9.61, 5.216, 12.608], [2.669, 10.062, 6.213], [3.399, 7.09, 14.098], [9.507, 0.617, 8.335], [7.537, 9.067, 8.968], [5.611, 6.534, 8.433], [2.092, 7.518, 6.199], [8.942, 9.605, 8.44], [4.738, 3.371, 6.565], [7.259, 7.808, 9.99], [9.901, 1.011, 9.857], [7.131, 2.637, 8.102], [1.788, 3.089, 7.625], [3.119, 5.764, 14.93], [5.706, 2.26, 7.336], [6.842, 6.506, 6.203], [3.674, 8.385, 14.994], [5.472, 1.327, 11.523], [9.607, 1.826, 11.24], [8.025, 8.205, 15.345], [6.467, 5.118, 13.358], [4.889, 6.2, 17.419], [4.59, 6.937, 12.995], [1.246, 9.628, 13.424], [3.463, 10.488, 10.529], [3.953, 0.86, 11.82], [10.366, 4.698, 11.297], [1.808, 2.898, 5.987], [3.081, 8.616, 6.847], [2.694, 2.388, 20.893], [2.063, 8.888, 25.649], [6.764, 1.078, 19.045], [5.563, 8.886, 25.645], [2.011, 4.949, 18.747], [1.54, 7.156, 18.77], [2.521, 8.588, 17.718], [3.814, 2.488, 25.211], [3.844, 9.962, 20.082], [4.011, 1.0, 21.496], [6.883, 1.215, 16.146], [1.214, 0.265, 16.197], [3.816, 3.958, 23.82], [7.315, 3.956, 23.829], [5.529, 1.651, 17.612], [2.072, 6.445, 25.593], [8.624, 2.216, 21.324], [0.313, 3.96, 23.832], [7.313, 2.484, 25.215], [3.338, 7.158, 19.829], [5.7, 10.386, 22.009], [9.063, 6.444, 25.6], [3.372, 8.401, 21.409], [0.1, 2.047, 21.557], [5.293, 7.948, 21.662], [8.838, 5.043, 22.042], [2.038, 5.328, 21.958], [2.067, 3.636, 25.641], [7.317, 1.231, 23.629], [6.949, 6.976, 21.593], [3.822, 6.486, 23.635], [0.306, 1.234, 23.634], [5.829, 3.636, 17.026], [5.566, 5.075, 24.117], [0.311, 9.206, 23.835], [7.316, 6.484, 23.638], [5.96, 5.224, 21.959], [3.812, 9.206, 23.828], [9.061, 3.635, 25.649], [7.178, 3.698, 21.428], [2.873, 4.322, 20.41], [3.815, 7.737, 25.222], [10.126, 9.217, 20.758], [0.313, 7.739, 25.228], [9.063, 5.076, 24.125], [2.428, 10.215, 22.083], [5.565, 1.192, 25.581], [7.314, 7.736, 25.225], [3.812, 1.231, 23.629], [8.975, 7.584, 21.348], [7.316, 9.203, 23.83], [5.565, 6.442, 25.594], [0.068, 5.945, 21.449], [0.312, 2.488, 25.219], [0.501, 0.585, 20.373], [5.564, 10.32, 24.112], [0.315, 6.487, 23.643], [9.061, 8.887, 25.653], [2.062, 10.323, 24.118], [5.561, 3.634, 25.642], [6.189, 5.104, 18.521], [10.293, 1.896, 18.111], [0.382, 3.817, 20.711], [4.658, 10.425, 17.012], [2.062, 1.196, 25.586], [9.062, 10.323, 24.118], [7.33, 0.584, 21.02], [2.066, 5.076, 24.119], [5.811, 2.239, 21.289], [9.06, 1.193, 25.592], [9.042, 10.37, 22.052], [6.858, 8.35, 16.495], [1.209, 8.598, 15.726], [1.4, 4.401, 11.903], [1.908, 7.207, 13.315], [5.484, 9.997, 14.889], [1.583, 1.355, 14.144], [0.776, 6.489, 16.919], [7.433, 8.871, 13.978], [8.524, 6.721, 14.858], [7.52, 4.401, 15.38], [4.826, 8.336, 18.198], [9.607, 3.881, 15.79], [8.649, 7.518, 18.274], [0.048, 1.665, 12.492], [2.004, 0.587, 18.318], [8.185, 7.087, 12.459], [7.952, 5.48, 17.404], [8.753, 0.481, 17.511], [6.732, 6.86, 19.542], [10.26, 6.175, 19.479], [10.144, 7.999, 12.128], [0.132, 8.792, 18.783], [1.201, 7.829, 21.058], [9.981, 4.136, 18.226], [3.579, 2.23, 17.886], [0.653, 5.114, 14.646], [1.937, 3.374, 15.228], [3.414, 4.386, 16.829], [8.071, 1.413, 11.671], [7.638, 4.066, 19.587], [8.316, 9.702, 19.694]]}, "structure_after_r2SCAN": {"cell_angstrom": [10.5, 10.5, 31.0], "elements": "O Si O Si O O Si Si O Si O Si O O O O Si O O O O Si Si O O O Si O O O O O Si O O O O Si O O O O Si O O Si Si Si O O O Si O O Si O O O O O O Si Si O O O O O Si Si Si Si O O O O O Hf O Hf O Hf O O O O Hf O O O Hf O O O Hf Hf O O O O O Hf O O O Hf O O O O O Hf Hf Hf Hf Hf Hf O O Hf O O O O Hf Hf O Hf O O Hf O Hf O O O O Hf Hf Hf O O O O Pr O O Pr Pr O O O Pr Pr O Pr O Pr Pr O Pr O O O O O Pr O Pr O Pr O O O", "tags": "110001111000001110101000011001101010100010010100000011001001111111111100121211121111221212211211111221221222122112122122212212122222111122121211111111111111111111111111111111", "positions_angstrom": [[1.943, 8.244, 10.918], [5.137, 5.444, 12.424], [5.775, 4.204, 5.608], [0.482, 7.724, 6.251], [7.397, 4.171, 7.618], [4.031, 4.319, 12.153], [6.761, 1.209, 10.642], [1.024, 8.221, 12.293], [6.813, 2.506, 9.665], [7.151, 4.893, 6.171], [1.87, 5.605, 8.487], [2.647, 4.184, 8.497], [4.549, 8.046, 6.509], [10.038, 4.964, 7.483], [2.924, 3.587, 9.926], [5.862, 5.948, 11.014], [5.719, 7.105, 9.92], [0.224, 9.252, 5.707], [3.811, 0.195, 13.286], [6.677, 8.81, 7.622], [4.4, 4.032, 19.461], [1.114, 0.074, 6.16], [10.056, 5.0, 5.852], [2.691, 8.866, 8.412], [0.391, 0.531, 7.528], [9.628, 3.338, 10.615], [2.76, 3.603, 11.505], [0.072, 7.45, 7.827], [1.223, 1.496, 5.378], [10.289, 5.749, 10.033], [4.517, 8.119, 10.204], [8.544, 4.627, 5.347], [3.087, 8.907, 10.006], [0.797, 4.043, 5.371], [2.829, 2.061, 11.964], [3.434, 2.932, 5.663], [6.858, 10.326, 9.787], [5.918, 7.465, 7.14], [4.088, 4.281, 7.762], [10.306, 6.548, 5.369], [9.054, 8.657, 16.038], [8.363, 1.619, 7.713], [0.286, 5.98, 8.507], [9.552, 5.108, 12.566], [2.669, 10.062, 6.213], [3.196, 6.854, 14.046], [9.507, 0.617, 8.335], [7.537, 9.067, 8.968], [5.611, 6.534, 8.433], [2.092, 7.518, 6.199], [8.942, 9.605, 8.44], [4.738, 3.371, 6.565], [7.247, 7.809, 9.993], [9.892, 0.972, 9.864], [7.131, 2.637, 8.102], [1.788, 3.089, 7.625], [2.952, 5.489, 14.812], [5.706, 2.26, 7.336], [6.842, 6.506, 6.203], [3.469, 8.155, 14.936], [5.391, 1.266, 11.482], [9.55, 1.81, 11.223], [7.813, 7.919, 15.271], [6.381, 5.021, 13.294], [4.751, 5.846, 17.22], [4.387, 6.789, 12.922], [1.137, 9.456, 13.293], [3.36, 10.407, 10.554], [3.879, 0.796, 11.812], [10.326, 4.633, 11.253], [1.808, 2.898, 5.987], [3.081, 8.616, 6.847], [2.431, 1.958, 20.878], [1.971, 8.455, 25.462], [6.629, 0.752, 18.885], [5.471, 8.453, 25.458], [1.785, 4.614, 18.482], [1.333, 6.818, 18.502], [2.268, 8.333, 17.506], [3.722, 2.055, 25.024], [3.73, 9.611, 19.864], [3.916, 0.609, 21.302], [6.688, 0.886, 16.009], [0.886, 0.067, 16.06], [3.724, 3.525, 23.633], [7.223, 3.524, 23.642], [5.345, 1.321, 17.508], [1.98, 6.012, 25.406], [8.589, 1.809, 21.159], [0.221, 3.528, 23.645], [7.22, 2.051, 25.028], [3.142, 6.871, 19.534], [5.59, 9.98, 21.811], [8.97, 6.011, 25.413], [3.209, 8.01, 21.17], [0.101, 1.678, 21.354], [5.098, 7.536, 21.541], [8.781, 4.608, 21.875], [1.939, 4.951, 21.725], [1.975, 3.203, 25.454], [7.225, 0.798, 23.442], [6.764, 6.605, 21.436], [3.729, 6.053, 23.447], [0.213, 0.802, 23.447], [5.631, 3.296, 16.902], [5.474, 4.642, 23.93], [0.219, 8.773, 23.648], [7.224, 6.051, 23.451], [5.889, 4.812, 21.762], [3.72, 8.773, 23.641], [8.969, 3.202, 25.462], [7.137, 3.281, 21.284], [2.579, 3.861, 20.171], [3.722, 7.304, 25.034], [9.976, 8.823, 20.583], [0.221, 7.306, 25.041], [8.971, 4.643, 23.937], [2.355, 9.792, 21.9], [5.472, 0.759, 25.394], [7.221, 7.303, 25.038], [3.72, 0.798, 23.442], [8.789, 7.175, 21.103], [7.223, 8.77, 23.643], [5.472, 6.009, 25.407], [-0.057, 5.572, 21.243], [0.22, 2.055, 25.032], [0.416, 0.14, 20.253], [5.472, 9.887, 23.924], [0.223, 6.054, 23.456], [8.969, 8.454, 25.466], [1.97, 9.89, 23.93], [5.468, 3.201, 25.454], [5.967, 4.799, 18.436], [10.127, 1.567, 18.117], [0.293, 3.467, 20.465], [4.436, 10.145, 16.864], [1.969, 0.763, 25.398], [8.969, 9.89, 23.931], [7.225, 0.208, 20.86], [1.974, 4.644, 23.932], [5.717, 1.86, 21.138], [8.967, 0.76, 25.405], [8.867, 9.903, 21.881], [6.633, 8.052, 16.399], [0.97, 8.398, 15.556], [1.355, 4.332, 11.842], [1.689, 7.012, 13.281], [5.324, 9.723, 14.796], [1.481, 1.146, 14.083], [0.558, 6.239, 16.65], [7.253, 8.598, 13.892], [8.347, 6.456, 14.777], [7.301, 4.166, 15.318], [4.583, 8.018, 17.941], [9.4, 3.576, 15.687], [8.431, 7.203, 18.188], [-0.041, 1.704, 12.498], [1.789, 0.244, 18.181], [8.069, 6.888, 12.407], [7.725, 5.166, 17.309], [8.583, 0.168, 17.383], [6.478, 6.578, 19.386], [10.089, 5.833, 19.276], [10.013, 7.878, 11.963], [-0.058, 8.432, 18.606], [1.037, 7.452, 20.89], [9.74, 3.797, 18.072], [3.391, 1.909, 17.908], [0.484, 4.872, 14.611], [1.799, 3.119, 15.161], [3.281, 4.044, 16.727], [8.012, 1.383, 11.637], [7.479, 3.736, 19.443], [8.168, 9.363, 19.49]]}, "notes_on_the_results": {"known_limit": "Where our DFT code holds a lanthanide's 4f shell in the core, it uses pslibrary's PAW files with an added f projector. That projector was set by agreement with VASP, so a repeat in VASP isn't wholly independent. "}, "run_times": ["melt and quench of 2 cells with the learned potential PET-MAD, 64 runs (174 atoms): 2,315 to 6,805 s each on 4 vCPUs (AMD EPYC, Intel Xeon).", "r²SCAN relaxation in our DFT code, 128 runs (174 atoms): 188 to 1,014 s each on 16 vCPUs (AMD EPYC, Intel Xeon).", "HSE06 single point in our DFT code, 4 runs (174 atoms): 614 to 946 s each on 16 vCPUs (AMD EPYC, Intel Xeon)."]}